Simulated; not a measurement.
{"material": "amorphous SiO₂/largely crystalline HfO₂ with an oxide layer of 75% Ga and 25% Eu", "family": "dipole layers between amorphous silica and largely crystalline hafnia", "design": {"dopant": "Eu", "codopant": "Ga", "share": 75}, "added_cations_1e14_per_cm2": {"Eu": 1.81, "Ga": 5.44}, "method": "Learned potentials made this structure. NEP89 quenched the two films, and PET-MAD relaxed them, and then, with every mass set to 25 u, melted the middle of the stack at 5000 K, held it at 3200 K for 4.5 ps, cooled it to 1400 K in 9 ps and then to 100 K, and relaxed it. r²SCAN in VASP at 420 eV (PAW, Γ point, dipole correction) then relaxed it for up to 12 steps, towards 0.12 eV/Å. Atoms tagged 0 stayed where the potentials put them, and those tagged 2 moved as one body. A threshold shift is the vacuum step of a blank, which is the same stack with a layer of HfO₂, less this stack's. The learned potential is poor for open 4f shells, so it melted Y in place of Eu, and only the DFT relaxation tells the two apart. There Eu is trivalent, with its 4f electrons held in the core, so their levels are left out of the gap. Our DFT code has no PAW file of Eu, Gd or Yb with 4f in the core, so VASP calculated these cells. The undoped ones are our DFT code's.", "check_against_measurements": "This method missed its check: for six elements, differences between mean shifts were 0.32 V off, where 0.25 was allowed and predicting no change gives 0.44. That supports a large change's direction, and not its size. The other quantities are unchecked. No measured shift was compared for Eu. No measured shift was compared for Ga.", "limits": "There is no silicon channel, gate metal or fixed charge, and the layer was put at the interface by hand. The potentials have no explicit long-range electrostatics. PET-MAD's energies favour large dipoles more than r²SCAN's do, so it probably exaggerates differences between layers. The slab's free faces can set its gap. The melt's height is fixed by an assumed volume for each oxide, which the added thickness mostly repeats.", "note": "This is one small glass. Its step scatters from glass to glass by 0.6 to 1.2 V, depending on the layer, so only the mean of many is a prediction. A state's shares are of its weight inside VASP's PAW spheres, and another division would give other shares.", "zero_of_the_shifts": "The blank only adds HfO₂ to HfO₂, which should shift nothing, yet its vacuum step lies 0.26 ± 0.05 V from that of the stack with no layer, for an unknown cause. So the zero of these shifts is unsure by about that much, and those from the blank were mostly more negative than the measured ones. This layer's mean shift is negative from the blank and positive from the stack with no layer, so the calculation doesn't show which way it moves a threshold.", "threshold_shift_of_all_cells_V": {"mean": -0.096, "standard_error": 0.076, "cells": 128, "mean_from_the_stack_with_no_layer": 0.169}, "r2SCAN": {"vacuum_step_hafnia_less_silica_eV": -2.026, "slab_gap_eV": 4.049, "highest_filled_state_shares": {"O": 0.94, "Si": 0.01, "Hf": 0.0, "Ga": 0.03, "Eu": 0.01}, "lowest_empty_state_shares": {"O": 0.28, "Si": 0.01, "Hf": 0.45, "Ga": 0.23, "Eu": 0.03}, "threshold_shift_V": 0.433, "largest_force_left_eV_per_angstrom": 0.157, "dopants": {"Eu": {"effective_coordination_number": 4.56, "oxygen_bond_angstrom": 2.297, "share_of_its_oxygens_on_Si": 0.73, "share_of_its_oxygens_on_Hf": 0.36}, "Ga": {"effective_coordination_number": 4.19, "oxygen_bond_angstrom": 1.879, "share_of_its_oxygens_on_Si": 0.39, "share_of_its_oxygens_on_Hf": 0.61}}, "Si_O_Si_bridges": 39, "oxygens_on_one_Si": 18, "O_O_bonds": 0}, "structure_from_the_learned_potentials": {"cell_angstrom": [10.5, 10.5, 29.0], "elements": "O O O Si O O Si O O Si Si Si O O Si Si O Si O Si O Si Si Si O O Si O Si O O O Si Si O O Si O O Si O O Si O O O O O O O O O O Si O Si Si O O Si O O O O O O O O Si O O O O O O O Hf Hf Hf Hf Hf Hf O Hf O Hf O O O O Hf O Hf O O O Hf O O Hf O O O O O O Hf Hf O O O O Hf Hf O O O O O O O O O O Hf O O O O O Hf Hf Hf Hf O Hf O Hf O O O O O Hf O O O O Ga Eu Ga Ga O O O O Ga Eu O O Ga Ga O O", "tags": "10010000100000111011110111110010001010000100001011110011000110000111010121122221211111121222112222112211111121212121211121222121221122221212122111111111111111111111", "positions_angstrom": [[10.136, 0.197, 16.096], [1.394, 6.51, 7.604], [8.62, 4.161, 5.347], [1.703, 7.747, 12.974], [8.257, 10.079, 8.887], [5.277, 7.773, 5.819], [3.845, 8.242, 6.387], [9.301, 0.424, 6.785], [5.185, 8.55, 10.143], [4.896, 7.31, 9.097], [1.675, 0.043, 8.972], [8.517, 4.153, 8.475], [9.757, 8.275, 7.518], [2.667, 0.768, 7.936], [8.397, 9.993, 10.5], [7.288, 3.443, 10.866], [2.915, 4.497, 11.631], [6.628, 7.547, 6.673], [4.404, 6.12, 10.114], [3.429, 1.016, 11.146], [4.037, 2.053, 10.078], [5.643, 9.427, 11.416], [4.367, 3.67, 6.39], [4.638, 9.423, 16.717], [9.584, 0.396, 11.088], [0.49, 8.243, 12.031], [9.87, 7.431, 11.172], [1.117, 6.521, 13.959], [2.022, 5.938, 6.222], [6.277, 7.185, 8.24], [6.937, 10.358, 11.103], [3.202, 4.806, 6.255], [3.911, 0.792, 6.925], [8.727, 9.536, 7.436], [6.543, 2.53, 9.712], [3.847, 7.892, 7.991], [9.018, 0.658, 14.964], [3.892, 2.138, 5.967], [4.679, 3.568, 7.979], [0.535, 7.675, 8.325], [0.061, 2.708, 6.516], [8.403, 2.898, 11.917], [7.195, 4.681, 6.017], [7.486, 8.92, 6.605], [1.434, 8.998, 8.569], [0.747, 5.16, 5.505], [2.922, 5.508, 16.284], [3.81, 9.864, 6.144], [0.026, 7.036, 9.73], [4.475, 10.496, 11.806], [4.776, 7.944, 17.412], [0.579, 3.328, 12.431], [7.202, 4.192, 7.555], [10.064, 4.243, 6.166], [8.638, 8.439, 10.9], [3.826, 5.882, 11.672], [5.148, 2.332, 8.908], [7.341, 6.294, 5.956], [0.371, 0.977, 8.771], [2.227, 3.402, 12.606], [2.232, 0.156, 10.474], [2.702, 7.331, 5.632], [9.688, 4.899, 7.618], [8.979, 2.593, 8.592], [5.714, 4.137, 5.539], [2.833, 7.134, 11.986], [2.581, 3.726, 14.141], [8.094, 4.59, 9.966], [9.943, 1.676, 7.64], [4.82, 5.863, 12.961], [5.21, 1.019, 7.921], [2.73, 1.844, 12.381], [9.959, 0.911, 23.653], [10.145, 7.186, 19.611], [6.652, 6.942, 15.693], [1.209, 3.304, 21.637], [2.962, 4.721, 22.118], [1.209, 2.058, 23.225], [8.215, 7.303, 23.228], [6.35, 6.274, 17.548], [6.461, 4.722, 22.118], [7.912, 3.388, 19.381], [1.002, 7.218, 17.412], [8.253, 8.198, 19.516], [3.177, 10.004, 16.403], [2.74, 0.995, 17.914], [6.517, 9.697, 20.077], [8.221, 8.552, 21.646], [5.6, 9.678, 15.482], [1.211, 5.832, 21.838], [9.962, 9.967, 22.131], [1.213, 8.553, 21.645], [1.347, 3.313, 19.589], [6.33, 7.294, 19.371], [9.965, 8.599, 23.608], [2.961, 8.601, 23.601], [8.21, 2.056, 23.223], [2.959, 3.354, 23.593], [3.035, 7.259, 19.312], [6.781, 8.521, 14.488], [9.96, 3.352, 23.598], [4.71, 0.583, 21.834], [1.28, 9.886, 18.092], [8.104, 9.618, 18.044], [6.406, 4.524, 20.02], [9.941, 9.71, 19.946], [4.71, 8.602, 19.512], [10.124, 5.812, 17.996], [4.712, 5.836, 21.83], [1.401, 4.72, 18.191], [6.458, 3.352, 23.589], [3.022, 4.56, 20.019], [2.959, 9.969, 22.127], [3.559, 3.596, 15.878], [2.966, 6.158, 23.646], [4.208, 2.546, 17.544], [8.213, 0.579, 21.839], [9.806, 4.269, 19.659], [3.007, 9.7, 19.992], [0.785, 1.828, 18.39], [2.96, 0.913, 23.649], [5.026, 10.322, 18.088], [1.208, 0.581, 21.84], [4.708, 3.309, 21.635], [6.46, 9.97, 22.126], [4.739, 5.048, 18.028], [6.462, 6.159, 23.646], [6.238, 2.053, 19.435], [8.216, 3.304, 21.637], [8.213, 5.832, 21.834], [9.935, 0.268, 18.144], [4.678, 3.37, 19.404], [4.709, 2.059, 23.219], [4.714, 7.305, 23.224], [9.961, 6.157, 23.65], [9.962, 4.719, 22.123], [8.516, 1.606, 18.67], [1.212, 7.304, 23.229], [7.415, 4.202, 17.445], [6.463, 8.601, 23.598], [2.998, 2.053, 19.658], [4.712, 8.558, 21.642], [6.458, 0.912, 23.647], [1.32, 8.421, 19.434], [8.05, 1.821, 15.528], [10.221, 5.34, 15.967], [2.294, 1.935, 16.125], [5.977, 8.523, 12.721], [6.023, 4.6, 13.456], [9.8, 4.922, 13.62], [3.002, 5.764, 18.246], [9.846, 1.844, 12.099], [6.08, 3.916, 11.795], [8.292, 6.696, 18.019], [10.117, 1.158, 13.83], [8.26, 9.812, 14.487], [7.26, 3.456, 15.729], [1.611, 0.278, 14.819], [9.374, 6.205, 12.078], [2.138, 8.959, 13.92], [6.85, 0.457, 18.744], [1.335, 6.301, 15.766], [7.714, 4.561, 14.298], [5.437, 3.648, 15.071]]}, "structure_after_r2SCAN": {"cell_angstrom": [10.5, 10.5, 29.0], "elements": "O O O Si O O Si O O Si Si Si O O Si Si O Si O Si O Si Si Si O O Si O Si O O O Si Si O O Si O O Si O O Si O O O O O O O O O O Si O Si Si O O Si O O O O O O O O Si O O O O O O O Hf Hf Hf Hf Hf Hf O Hf O Hf O O O O Hf O Hf O O O Hf O O Hf O O O O O O Hf Hf O O O O Hf Hf O O O O O O O O O O Hf O O O O O Hf Hf Hf Hf O Hf O Hf O O O O O Hf O O O O Ga Eu Ga Ga O O O O Ga Eu O O Ga Ga O O", "tags": "10010000100000111011110111110010001010000100001011110011000110000111010121122221211111121222112222112211111121212121211121222121221122221212122111111111111111111111", "positions_angstrom": [[10.046, 0.392, 15.859], [1.394, 6.51, 7.604], [8.62, 4.161, 5.347], [1.645, 7.856, 12.801], [8.257, 10.079, 8.887], [5.277, 7.773, 5.819], [3.845, 8.242, 6.387], [9.301, 0.424, 6.785], [5.133, 8.583, 10.109], [4.896, 7.31, 9.097], [1.675, 0.043, 8.972], [8.517, 4.153, 8.475], [9.757, 8.275, 7.518], [2.667, 0.768, 7.936], [8.336, 9.986, 10.485], [7.211, 3.54, 10.825], [2.882, 4.518, 11.473], [6.628, 7.547, 6.673], [4.408, 6.113, 10.068], [3.414, 1.029, 11.14], [4.036, 2.053, 10.079], [5.6, 9.452, 11.371], [4.367, 3.67, 6.39], [4.548, 9.649, 16.432], [9.538, 0.367, 11.069], [0.386, 8.349, 11.919], [9.792, 7.452, 11.115], [1.07, 6.646, 13.786], [2.022, 5.938, 6.222], [6.277, 7.185, 8.24], [6.879, 10.398, 11.058], [3.202, 4.806, 6.255], [3.911, 0.792, 6.925], [8.727, 9.536, 7.436], [6.532, 2.554, 9.705], [3.847, 7.892, 7.991], [8.914, 0.857, 14.756], [3.892, 2.138, 5.967], [4.679, 3.568, 7.979], [0.535, 7.675, 8.325], [0.061, 2.708, 6.516], [8.289, 2.96, 11.886], [7.195, 4.681, 6.017], [7.486, 8.92, 6.605], [1.434, 8.998, 8.569], [0.747, 5.16, 5.505], [2.822, 5.697, 16.067], [3.81, 9.864, 6.144], [-0.014, 7.029, 9.705], [4.446, 10.515, 11.819], [4.636, 8.173, 17.146], [0.539, 3.345, 12.052], [7.202, 4.192, 7.555], [10.064, 4.243, 6.166], [8.528, 8.422, 10.858], [3.726, 5.935, 11.567], [5.148, 2.332, 8.908], [7.341, 6.294, 5.956], [0.371, 0.977, 8.771], [2.131, 3.458, 12.418], [2.217, 0.167, 10.48], [2.702, 7.331, 5.632], [9.688, 4.899, 7.618], [8.979, 2.593, 8.592], [5.714, 4.137, 5.539], [2.706, 7.189, 11.766], [2.296, 3.859, 13.966], [8.077, 4.64, 9.938], [9.943, 1.676, 7.64], [4.629, 5.965, 12.912], [5.21, 1.019, 7.921], [2.701, 1.886, 12.368], [9.823, 1.182, 23.342], [10.028, 7.459, 19.356], [6.6, 7.122, 15.536], [1.074, 3.575, 21.326], [2.827, 4.992, 21.807], [1.074, 2.329, 22.913], [8.08, 7.574, 22.917], [6.249, 6.461, 17.359], [6.326, 4.993, 21.806], [7.789, 3.611, 19.125], [0.912, 7.457, 17.217], [8.131, 8.448, 19.236], [3.1, 10.268, 16.142], [2.6, 1.194, 17.69], [6.395, 9.963, 19.791], [8.085, 8.823, 21.334], [5.555, 9.891, 15.23], [1.076, 6.102, 21.526], [9.827, 10.238, 21.82], [1.078, 8.824, 21.333], [1.214, 3.543, 19.303], [6.201, 7.572, 19.102], [9.83, 8.87, 23.296], [2.825, 8.872, 23.29], [8.075, 2.327, 22.912], [2.824, 3.625, 23.282], [2.927, 7.525, 19.069], [6.77, 8.685, 14.355], [9.824, 3.623, 23.287], [4.575, 0.854, 21.523], [1.147, 10.113, 17.801], [7.992, 9.832, 17.748], [6.291, 4.778, 19.73], [9.812, 9.968, 19.66], [4.592, 8.866, 19.213], [10.006, 6.052, 17.799], [4.577, 6.106, 21.518], [1.271, 4.948, 17.932], [6.323, 3.624, 23.277], [2.896, 4.814, 19.732], [2.824, 10.24, 21.816], [3.398, 3.786, 15.662], [2.83, 6.43, 23.335], [4.083, 2.767, 17.296], [8.078, 0.85, 21.527], [9.687, 4.524, 19.409], [2.892, 9.989, 19.668], [0.639, 2.038, 18.174], [2.825, 1.184, 23.338], [4.949, 10.551, 17.799], [1.073, 0.852, 21.528], [4.573, 3.58, 21.323], [6.325, 10.241, 21.815], [4.633, 5.27, 17.794], [6.327, 6.43, 23.334], [6.116, 2.308, 19.157], [8.081, 3.575, 21.325], [8.078, 6.103, 21.523], [9.813, 0.507, 17.868], [4.556, 3.602, 19.125], [4.574, 2.33, 22.907], [4.578, 7.576, 22.913], [9.826, 6.428, 23.339], [9.827, 4.99, 21.811], [8.391, 1.839, 18.41], [1.077, 7.575, 22.918], [7.289, 4.408, 17.238], [6.328, 8.872, 23.287], [2.868, 2.319, 19.384], [4.576, 8.828, 21.331], [6.323, 1.183, 23.336], [1.2, 8.662, 19.136], [7.896, 1.945, 15.384], [10.108, 5.583, 15.807], [2.141, 2.15, 15.946], [5.952, 8.508, 12.633], [5.929, 4.788, 13.343], [9.764, 4.865, 13.534], [2.898, 5.998, 18.025], [9.762, 1.936, 11.861], [5.997, 4.09, 11.688], [8.174, 6.885, 17.838], [9.995, 1.472, 13.673], [8.22, 9.998, 14.229], [7.092, 3.58, 15.566], [1.564, 0.515, 14.482], [9.326, 6.23, 12.031], [2.128, 9.077, 13.714], [6.733, 0.703, 18.435], [1.242, 6.534, 15.585], [7.605, 4.713, 14.184], [5.279, 3.77, 14.896]]}, "run_times": ["melt and quench of 2 cells with the learned potential PET-MAD, 64 runs (164 atoms): 3,142 to 5,667 s each on 4 vCPUs (AMD EPYC).", "r²SCAN relaxation in VASP, 128 runs (164 atoms): 1,102 to 7,473 s each on 16 vCPUs (AMD EPYC, Intel Xeon).", "HSE06 single point in VASP, 4 runs (164 atoms): 1,458 to 1,995 s each on 16 vCPUs (AMD EPYC, Intel Xeon)."]}